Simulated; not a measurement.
{"formula": "ZnIn2Te3Se", "space_group": "P1", "property": "point defect", "of": {"defect": "interstitial H"}, "method": {"name": "r²SCAN+rVV10 supercell at one k-point, searched from several starting structures in PBEsol, corrected for its size, and set against HSE06's band edges", "program": "VASP 6.6.1, with our DFT code for the band edges and the permittivity, and pydefect 0.10.1 for the correction", "known_error": "Hydrogen's levels were 0.07 eV from measured ones on average in eight semiconductors; formation energies were 0.5 eV off for Schottky and Frenkel pairs, nearly all in halides, and a like calculation of neutral oxygen vacancies was 0.8 eV off."}, "notes": ["Charges from +1 to −3 were calculated, in a supercell of 49 atoms whose images lie 11.3 Å apart. There, at one mean-value k-point, away from Γ, VASP relaxed 16 defect structures with PBEsol, and then, with r²SCAN+rVV10, the best at each charge that the defect held. A relaxation stops, often at its first step in the second functional, once it is predicted to gain under 4 meV more in the first or 8 meV in the second, and that gain is counted. One that runs out of steps may have up to 50 meV left. The size correction (after Kumagai and Oba) uses a static permittivity of 11.1 to 11.8 by axis.", "H₂ is taken as no richer than at 1000 K and 1 bar, and all else is at 0 K.", "Only its likeliest places were calculated, so a lower one may have been missed. Only the nearest neighbours are listed, so longer bonds may be left out.", "The remaining notes are on the crystal's structure and ground state.", "The gap in r²SCAN+rVV10 is typically 20 to 30% too narrow, by our tests.", "With spin–orbit coupling a gap in r²SCAN+rVV10 is usually too narrow, so it needn't be nearer the real one than the gap without."], "caution": "Some of these results are doubtful; see the notes after them.", "structure": {"cell": {"a": 6.047, "b": 6.06, "c": 7.409, "alpha": 65.96, "beta": 65.98, "gamma": 89.43}, "sites": [["Zn", "1a", 0, 0, 0], ["In", "1a", 0.2355, 0.7572, 0.4841], ["In", "1a", 0.4818, 0.5195, 0.9975], ["Te", "1a", 0.393, 0.3567, 0.7263], ["Te", "1a", 0.6425, 0.1416, 0.2621], ["Te", "1a", 0.8585, 0.9348, 0.7283], ["Se", "1a", 0.0877, 0.6283, 0.247]], "relaxed_in": "r²SCAN+rVV10", "starting_structure": "a calculated one from the Open Quantum Materials Database"}, "values": {"host_band_gap_eV": 1.64, "stable_charges": [1, -1], "transition_levels": [{"charges": "+1/-1", "above_valence_band_eV": 1.14, "below_conduction_band_eV": 0.5}], "formation_energy_with_fermi_level_at_valence_band_top_eV": {"+1": 0.73, "-1": 3.01}, "formation_energy_with_fermi_level_in_mid_gap_eV": 1.55, "growth_for_these_energies": {"favours_the_defect": "most", "chemical_potentials_from_elements_at_0_K_eV": {"H": -0.71}, "in_equilibrium_with": ["H₂ gas at 1000 K and 1 bar"]}}, "ground_state": {"method": "r²SCAN+rVV10", "program": "our DFT code", "energy_above_hull_meV_per_atom": 9, "magnetic_order": "none"}, "notes_on_the_results": {"notes": ["Aligned by the mean electrostatic potential, HSE06's valence-band top lies 0.21 eV below r²SCAN+rVV10's, and its conduction-band bottom 0.18 eV above r²SCAN+rVV10's, whose gap is 1.25 eV with the supercell's settings. These values leave out spin–orbit coupling, which narrows the ground state's gap by 0.21 eV. Unless it is said below, a deep level stays put while those edges move, so its depth changes by that edge's shift.", "The level (+1/−1) takes more than one electron at once (negative U), and there the charge 0 lies 0.46 eV higher with its electron self-trapped (and its self-interaction taken out).", "At a charge of +1, it has 1 Se at 1.50 Å. At a charge of −1, it has 2 In at 1.93 to 1.97 Å.", "These further numbers aren't settled. The distortion that traps the electron costs 0.43 eV, so that its light would peak at 1.17 eV.", "With the Fermi level at the valence-band top, the formation energy is 2.33 eV at a charge of 0. By these runs that charge is never stable."]}, "run_times": {"this_property": ["Our DFT code, r²SCAN single point, 2 runs (7 atoms): 15 s (48 k-points) and 35 s (180 k-points) on 4 vCPUs (AMD EPYC).", "Our DFT code, r²SCAN single point with band energies (7 atoms, 48 k-points, bands at 196 k-points): 14 s on 16 vCPUs (AMD EPYC).", "Our DFT code, r²SCAN single point with band energies (7 atoms, 48 k-points, bands at 22 k-points): 16 s on 4 vCPUs (AMD EPYC).", "Our DFT code, HSE06 single point with band energies (7 atoms, 100 k-points, bands at 3 k-points): 2.4 min on 32 vCPUs (Intel Xeon).", "Our DFT code, r²SCAN single point with band energies (7 atoms, 100 k-points, bands at 4 k-points): 20 s on 4 vCPUs (Intel Xeon).", "Our DFT code, r²SCAN DFPT Γ-point phonons, permittivity and Born charges with their ground state (7 atoms, 120 k-points, 448-point k-mesh for the density and further k-points of its own for the field's response): 4.7 min on 16 vCPUs (Intel Xeon).", "pydefect, finite-size charge corrections, 20 runs: 2 to 3 s each on 4 vCPUs (Intel Xeon), summing to 41 s.", "Its runs, timed or not, include those on the perfect crystal, and any on an element, but not those behind its hull of competing phases."]}}